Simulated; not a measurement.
{"formula": "NaLiZn2Br6", "space_group": "C2/c", "property": "band gap", "method": {"name": "HSE06, without phonons or spin–orbit coupling, but for the values that name the coupling", "program": "dft"}, "caution": "The crystal's structure or ground state is in some doubt; see the notes after the results.", "structure": {"cell": {"a": 13.03, "b": 12.209, "c": 6.861, "beta": 101.01}, "sites": [["Na", "4e", 0, 0.0948, 0.25], ["Li", "4e", 0, 0.7372, 0.25], ["Zn", "8f", 0.1914, 0.4126, 0.2873], ["Br", "8f", 0.1211, 0.0917, 0.6444], ["Br", "8f", 0.1228, 0.2574, 0.1017], ["Br", "8f", 0.1315, 0.4192, 0.6066]], "relaxed_in": "r²SCAN+rVV10", "starting_structure": "a calculated one from the Alexandria database"}, "values": {"band_gap_eV": 4.47, "gap_type": "direct", "valence_top_at": "Γ", "conduction_bottom_at": "Γ", "least_direct_gap_eV": 4.47, "band_gap_with_spin_orbit_eV": 4.39}, "ground_state": {"method": "r²SCAN+rVV10", "program": "dft", "energy_above_hull_meV_per_atom": 22, "band_gap_eV": 3.74, "magnetic_order": "none"}, "notes_on_the_results": {"notes": ["The gap with spin–orbit coupling is HSE06's, less the 0.08 eV that the coupling takes from the gap in r²SCAN on this structure.", "The remaining notes are on the crystal's structure and ground state.", "The crystal's relaxation moved far from the starting structure."], "on_the_method": {"known_error": "In our tests on ten ionic halides to which it gave 4 to 6 eV, HSE06 was 1.1 to 2.6 eV narrower than the measured band gap."}}, "run_times": {"this_property": ["HSE06 single point with band energies (20 atoms, 12 k-points, bands at 3 k-points): 21 s on 16 vCPUs (Intel Xeon).", "r²SCAN single point (20 atoms, 24 k-points): 13 s on 4 vCPUs (Intel Xeon).", "r²SCAN single point (20 atoms, 75 k-points): 12 s on 16 vCPUs (Intel Xeon).", "r²SCAN single point with band energies (20 atoms, 24 k-points, bands at 55 k-points): 19 s on 16 vCPUs (Intel Xeon).", "r²SCAN single point with band energies (20 atoms, 24 k-points, bands at 6 k-points): 17 s on 4 vCPUs (Intel Xeon).", "r²SCAN+SOC single point with band energies (20 atoms, 24 k-points, with a search for the band edges over many further k-points): 26 s on 16 vCPUs (Intel Xeon).", "Together these used 23 vCPU-minutes.", "Of these, the runs added for a study of the band edges with spin–orbit coupling (methods run: r²SCAN, r²SCAN+SOC) used 17 vCPU-minutes.", "A calculation may also rest on runs that weren't added for it."]}}